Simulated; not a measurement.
{"formula": "BaPd(IO3)4", "space_group": "P1", "property": "the gap in a hybrid made for molecules, with unscreened exchange at long range", "method": {"name": "a long-range corrected hybrid, starting from the crystal as relaxed in r²SCAN", "program": "dft", "settings": {"hybrid": "LC-wPBE"}, "run_in": "LC-ωPBE", "as_run": ["The DFT code calculated the crystal as relaxed in r²SCAN, with no atom moved, in LC-ωPBE, which has no exact exchange at short range and 100% at long range, on PBE."], "in_general": "CAM-B3LYP (Yanai et al., 2004) and LC-ωPBE (Vydrov and Scuseria, 2006) lack a crystal's screening. Spin–orbit coupling and zero-point motion are left out. Allowing for those, in our tests CAM-B3LYP's gaps were 1 to 3 eV too wide in semiconductors and main-group oxides, and LC-ωPBE's 4 to 5, reaching 5 and 7 with partly filled d shells. CAM-B3LYP was within about 1 eV in alkali halides and alkaline-earth fluorides. The DFT code gives the levels and the moments. Our own scripts find the band edges, taking levels between the k-mesh's points from a like hybrid of shorter range."}, "notes": ["The DFT code calculated the crystal as relaxed in r²SCAN, with no atom moved, in LC-ωPBE, which has no exact exchange at short range and 100% at long range, on PBE."], "structure": {"cell": {"a": 5.835, "b": 7.374, "c": 8.109, "alpha": 105.35, "beta": 94.36, "gamma": 112.66}, "sites": [["Ba", "1a", 0.0008, 0.0003, 0.0003], ["Pd", "1a", 0.2191, 0.9977, 0.4747], ["I", "1a", 0.3011, 0.6928, 0.6898], ["I", "1a", 0.3075, 0.6432, 0.1739], ["I", "1a", 0.6111, 0.3441, 0.848], ["I", "1a", 0.6823, 0.308, 0.3425], ["O", "1a", 0.0326, 0.3955, 0.0943], ["O", "1a", 0.0801, 0.7809, 0.5928], ["O", "1a", 0.111, 0.7894, 0.2356], ["O", "1a", 0.1692, 0.697, 0.8862], ["O", "1a", 0.2919, 0.2109, 0.7066], ["O", "1a", 0.3401, 0.2131, 0.3528], ["O", "1a", 0.424, 0.6436, 0.3865], ["O", "1a", 0.483, 0.3109, 0.0417], ["O", "1a", 0.5765, 0.9396, 0.774], ["O", "1a", 0.6306, 0.6018, 0.8781], ["O", "1a", 0.688, 0.0639, 0.2283], ["O", "1a", 0.8121, 0.3393, 0.5637]], "relaxed_in": "r²SCAN", "starting_structure": "a measured one from the Crystallography Open Database"}, "values": {"band_gap_by_LC-ωPBE_in_eV": 9.57}, "notes_on_the_results": {"notes": ["Band gap (LC-ωPBE): 9.57 eV, indirect, from a point near k = (−0.25, 0.33, 0.33) to the zone-boundary point k = (0.5, 0, −0.5). The least direct gap is 9.63 eV, at the zone-boundary point k = (0.5, 0, −0.5). r²SCAN's own gap is 2.35 eV, from the zone-boundary point k = (0, 0, 0.5) to the zone-boundary point k = (0.5, 0, −0.5), and its least direct gap is 2.41 eV. Here k is in the reciprocal axes of the conventional cell."]}, "run_times": {"this_calculation": ["LC-ωPBE single point (18 atoms, 36 k-points): 2.5 min on 16 vCPUs (AMD EPYC).", "The DFT code, double-range-separated hybrid single point with band energies (18 atoms, 36 k-points, bands at 7 k-points): 2.9 min on 16 vCPUs (AMD EPYC).", "Together these used 87 vCPU-minutes."]}}